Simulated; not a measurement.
{"property": "core-level binding energies and their shifts (XPS)", "surface": "Ru(0001), with a quarter layer of O in hcp hollows (2×2)", "species": "C4F6 (hexafluorobutadiene), after a reaction on the surface. It is split into F (bonded to the surface's Ru) and C4F5 (bonded to the surface's O and Ru). Within the adsorbate 1 C–F bond opened. Within the slab 3 Ru–O bonds opened and 1 Ru–O bond formed.", "structure_from": "r²SCAN+rVV10 in our DFT code relaxed it, after a search with a learned potential. That search was for the whole adsorbate and met this product on the way, so other products may lie lower, and the barrier to it wasn't calculated. In that functional it lies at -3.12 eV from the clean slab and the free adsorbate.", "series": ["Core levels of the products of the adsorption of the fluorocarbons on Ru(0001), with a quarter layer of O in hcp hollows (2×2), changing the carbon frame", "Core levels of the products of the adsorption of C4F6 on metals with adsorbed O, changing the metal, with its usual cover of O", "Core levels of the products of the adsorption of C4F6 on the metals, nitrides and oxides that meet in selective deposition, changing the surface", "Core levels of the products of the adsorption of C4F6 on Ru(0001), changing how the surface is ended"], "slab": "The slab was cut from the bulk crystal, with 4 atomic layers. The lowest 2 are held at the bulk's places. Here its cell has 64 Ru, 4 O, 6 F and 4 C in all, on 1.01 nm², which makes 0.99 of the added species per nm².", "definition": "A binding energy is the energy that takes one electron out of that atom's core shell, with the other electrons relaxed and the nuclei held, as in the main line of an X-ray photoelectron spectrum (XPS). It counts from the Fermi level. For a shift from a gas, the clean face's work function is added. A shift is this line less the other, so that a positive one is a higher binding energy. Its initial-state part is the change in the depth of the shell's Kohn–Sham level without a hole, and its final-state part is the rest, which is negative where the hole is better screened. Satellites, multiplets and vibrations are left out.", "method": "Plane-wave PAW DFT in VASP 6.6.1, in r²SCAN, RPBE and PBEsol, all on that one structure, with a cutoff of 450 eV, real-space projectors, Gaussian smearing of 0.15 eV, a shifted 3×3 mesh, and the Coulomb kernel cut off across the vacuum. The PAW files are Ru, O, F and C. Each energy is the difference of two self-consistent total energies, with and without the hole (ΔSCF). The hole is spherical and has no spin, and the rest of the core is frozen. The runs have no spin. The electron goes to the Fermi level. Our own classical correction, for a charge and its mirror image with the calculated dipole, takes out the repulsion of the hole's periodic images. Charges are Bader's, from critic2, and count the hole's own. They're only a rough guide to a shift, since a hole makes its atom's basin swell, and the border between two atoms of one element moves easily. So a species' gain of Bader electrons overstates what the hole draws from the slab, most of all where its atom is bonded to the surface. A bond here is a distance within about 0.4 Å of the sum of two covalent radii.", "scale": "The calculation gives only differences, so each functional is made to match one measured line of each element, which no shift depends on: F 1s at 694.31 eV in HF gas (as given by Beach, 1985); C 1s at 290.84 eV in CH4 gas (as given by Wang and Chong, 2025); Ru 3d5/2 at 280 eV from the Fermi level in ruthenium (as given by the X-Ray Data Booklet); O 1s at 539.9 eV in H2O gas (as given by Ozaki et al., 2016).", "known_errors": "Our lab check was on faces of metals, clean and with atoms or small molecules. r²SCAN missed 19 measured shifts of the substrate's own top atoms by 0.07 eV on average, or 20% of their mean size (RPBE by 0.06 eV and PBEsol by 0.06 eV), and by 0.1 at most, and had the right sign in 15 of the 15 of 0.2 eV or more. It missed 34 binding energies by 0.20 eV on average, or 0.05% (RPBE by 0.26 eV and PBEsol by 0.27 eV), and by 0.7 at most. In a change of those from one species or surface to another it missed by 0.29 eV, or 23% of the changes' mean size. That met our own marks. It had no case like this one, with such a species on this sort of substrate, so these values' errors may be larger. On the molecules by which we chose the PAW files, r²SCAN's shifts differed on average from those of all-electron PySCF, whose whole core relaxes, by 0.03 eV for F (3%; 8 molecules; 0.01 eV in the final-state part alone), 0.05 eV for C (1%; 10 molecules; 0.03 eV in the final-state part alone), 0.34 eV for Ru (5%; 3 molecules; 0.07 eV in the final-state part alone) and 0.03 eV for O (2%; 8 molecules; 0.05 eV in the final-state part alone). In tests on Al, Cu or Ru, a line moved by 0.02 eV on average and 0.07 at most with the holes twice as far apart, at the same coverage (6 holes, in PBEsol); by 0.01 eV on average and 0.02 at most with a finer k-mesh (6 holes, in PBEsol); by 0.04 eV on average and 0.14 at most with a cutoff of 600 eV and exact projectors (6 holes, in r²SCAN). At the top of a tall species the holes' distance moved one by 0.11 eV. No thicker slab of a metal was tested. No shift of a surface species from a free molecule was checked against measurements, and such a one also has the error of the face's vacuum level. The lines are for this coverage, and include the field of the species in the other cells. In three PBEsol tests outside metals, a quarter of the coverage moved a line by 0.14 to 0.37 eV, or 14 to 27% of the species' change to the vacuum level. A line also depends on its structure: bonds 0.02 Å shorter moved one molecule's Hf 4f by 0.22 eV.", "substrate": {"about": "Its own lines are of a hole in a supercell of 96 atoms of the bulk crystal, at the slab's calculated lattice. The scales' crystals have lattices of their own, so even a pure metal's line can differ a little from the one that sets its scale.", "binding_energy_eV": {"Ru 3d5/2": {"r²SCAN": 279.99, "RPBE": 280.0, "PBEsol": 279.99}}, "clean_face's_work_function_eV": {"r²SCAN": 5.21, "RPBE": 5.02, "PBEsol": 5.3}, "work_function_with_the_species_in_r²SCAN_eV": 5.97}, "lines": [{"line": "F 1s", "atom": "F1", "which_is": "F, bonded to 2 Ru of the surface", "atoms_like_it_with_itself": 1, "bond_lengths_ang": {"surface Ru": [2.12, 2.15]}, "height_over_the_clean_face's_outermost_heavy_atom_ang": 0.6, "binding_energy_eV": {"r²SCAN": 682.88, "RPBE": 682.89, "PBEsol": 683.03}, "shifts": [{"from": "free C4F6's F bonded to C (the mean of 4 such atoms, at 694.78 eV in r²SCAN)", "eV": {"r²SCAN": -6.69, "RPBE": -6.66, "PBEsol": -6.42}, "initial-state_part_in_r²SCAN_eV": -2.48, "final-state_part_in_r²SCAN_eV": -4.21}], "in_r²SCAN": {"bader_charge_without_and_with_the_hole_e": [-0.62, -0.03], "species'_gain_of_bader_electrons_with_the_hole": 0.5, "correction_for_the_hole's_images_already_included_eV": -0.01}}, {"line": "C 1s", "atom": "C2", "which_is": "C in C4F5, bonded to 2 F and C, and to Ru of the surface", "atoms_like_it_with_itself": 1, "bond_lengths_ang": {"F": [1.36, 1.45], "C": [1.5], "surface Ru": [2.08]}, "height_over_the_clean_face's_outermost_heavy_atom_ang": 0.8, "binding_energy_eV": {"r²SCAN": 287.11, "RPBE": 287.06, "PBEsol": 287.21}, "shifts": [{"from": "free C4F6's C bonded to 2 F and C", "eV": {"r²SCAN": -3.78, "RPBE": -3.63, "PBEsol": -3.45}, "initial-state_part_in_r²SCAN_eV": -0.8, "final-state_part_in_r²SCAN_eV": -2.98}], "in_r²SCAN": {"bader_charge_without_and_with_the_hole_e": [0.87, 0.11], "species'_gain_of_bader_electrons_with_the_hole": 0.88, "correction_for_the_hole's_images_already_included_eV": -0.01}}, {"line": "F 1s", "atom": "F3", "which_is": "F in C4F5, bonded to C, and to Ru of the surface", "atoms_like_it_with_itself": 1, "bond_lengths_ang": {"C": [1.45], "surface Ru": [2.26]}, "height_over_the_clean_face's_outermost_heavy_atom_ang": 1.0, "binding_energy_eV": {"r²SCAN": 685.38, "RPBE": 685.34, "PBEsol": 685.44}, "shifts": [{"from": "free C4F6's F bonded to C (the mean of 4 such atoms, at 694.78 eV in r²SCAN)", "eV": {"r²SCAN": -4.19, "RPBE": -4.2, "PBEsol": -4.02}, "initial-state_part_in_r²SCAN_eV": -0.84, "final-state_part_in_r²SCAN_eV": -3.35}], "in_r²SCAN": {"bader_charge_without_and_with_the_hole_e": [-0.62, 0.01], "species'_gain_of_bader_electrons_with_the_hole": 0.61, "correction_for_the_hole's_images_already_included_eV": -0.02}}, {"line": "C 1s", "atom": "C4", "which_is": "C in C4F5, bonded to F and 2 C, and to Ru of the surface", "atoms_like_it_with_itself": 2, "bond_lengths_ang": {"F": [1.38], "C": [1.5, 1.53], "surface Ru": [2.17]}, "height_over_the_clean_face's_outermost_heavy_atom_ang": 0.8, "binding_energy_eV": {"r²SCAN": 285.34, "RPBE": 285.38, "PBEsol": 285.55}, "shifts": [{"from": "free C4F6's C bonded to 2 C and F", "eV": {"r²SCAN": -3.61, "RPBE": -3.45, "PBEsol": -3.24}, "initial-state_part_in_r²SCAN_eV": -0.15, "final-state_part_in_r²SCAN_eV": -3.46}], "in_r²SCAN": {"bader_charge_without_and_with_the_hole_e": [0.47, -0.39], "species'_gain_of_bader_electrons_with_the_hole": 0.92, "range_of_the_like_atoms'_initial-state_shifts_from_this_one_eV": [0.0, 0.18], "correction_for_the_hole's_images_already_included_eV": -0.01}}, {"line": "C 1s", "atom": "C5", "which_is": "C in C4F5, bonded to F and C, and to O of the surface", "atoms_like_it_with_itself": 1, "bond_lengths_ang": {"F": [1.31], "C": [1.49], "surface O": [1.22]}, "height_over_the_clean_face's_outermost_heavy_atom_ang": 1.5, "binding_energy_eV": {"r²SCAN": 287.73, "RPBE": 287.51, "PBEsol": 287.65}, "shifts": [{"from": "free C4F6's C bonded to 2 F and C", "eV": {"r²SCAN": -3.15, "RPBE": -3.18, "PBEsol": -3.01}, "initial-state_part_in_r²SCAN_eV": 0.15, "final-state_part_in_r²SCAN_eV": -3.3}], "in_r²SCAN": {"bader_charge_without_and_with_the_hole_e": [1.6, 0.49], "species'_gain_of_bader_electrons_with_the_hole": 1.51, "correction_for_the_hole's_images_already_included_eV": 0.0}}, {"line": "F 1s", "atom": "F6", "which_is": "F in C4F5, bonded to C", "atoms_like_it_with_itself": 3, "bond_lengths_ang": {"C": [1.39]}, "height_over_the_clean_face's_outermost_heavy_atom_ang": 1.4, "binding_energy_eV": {"r²SCAN": 685.26, "RPBE": 685.24, "PBEsol": 685.3}, "shifts": [{"from": "free C4F6's F bonded to C (the weighted mean of 6 such atoms, at 694.07 eV in r²SCAN, which lie from 693.71 to 694.79)", "eV": {"r²SCAN": -3.6, "RPBE": -3.61, "PBEsol": -3.45}, "initial-state_part_in_r²SCAN_eV": -0.81, "final-state_part_in_r²SCAN_eV": -2.79}], "in_r²SCAN": {"bader_charge_without_and_with_the_hole_e": [-0.65, 0.03], "species'_gain_of_bader_electrons_with_the_hole": 0.69, "range_of_the_like_atoms'_initial-state_shifts_from_this_one_eV": [-0.42, 0.17], "correction_for_the_hole's_images_already_included_eV": -0.03}}, {"line": "F 1s", "atom": "F7", "which_is": "F in C4F5, bonded to C", "atoms_like_it_with_itself": 1, "bond_lengths_ang": {"C": [1.31]}, "height_over_the_clean_face's_outermost_heavy_atom_ang": 2.7, "binding_energy_eV": {"r²SCAN": 686.7, "RPBE": 686.69, "PBEsol": 686.71}, "shifts": [{"from": "free C4F6's F bonded to C (the mean of 4 such atoms, at 694.78 eV in r²SCAN)", "eV": {"r²SCAN": -2.87, "RPBE": -2.86, "PBEsol": -2.74}, "initial-state_part_in_r²SCAN_eV": -0.38, "final-state_part_in_r²SCAN_eV": -2.49}], "in_r²SCAN": {"bader_charge_without_and_with_the_hole_e": [-0.63, 0.04], "species'_gain_of_bader_electrons_with_the_hole": 0.78, "correction_for_the_hole's_images_already_included_eV": -0.1}}, {"line": "Ru 3d5/2", "atom": "Ru8", "which_is": "surface Ru bonded to O and 9 Ru, and to F of the species", "atoms_like_it_with_itself": 2, "bond_lengths_ang": {"O": [2.01], "Ru": "2.54 to 2.87", "species F": [2.15]}, "height_over_the_clean_face's_outermost_heavy_atom_ang": -1.1, "binding_energy_eV": {"r²SCAN": 280.23, "RPBE": 280.21, "PBEsol": 280.22}, "shifts": [{"from": "the substrate's own line", "eV": {"r²SCAN": 0.23, "RPBE": 0.21, "PBEsol": 0.23}, "initial-state_part_in_r²SCAN_eV": 0.3, "final-state_part_in_r²SCAN_eV": -0.07}], "in_r²SCAN": {"bader_charge_without_and_with_the_hole_e": [0.43, 0.1], "correction_for_the_hole's_images_already_included_eV": 0.0}}, {"line": "O 1s", "atom": "O9", "which_is": "surface O bonded to Ru, and to C of the species", "atoms_like_it_with_itself": 1, "bond_lengths_ang": {"Ru": [2.2], "species C": [1.22]}, "height_over_the_clean_face's_outermost_heavy_atom_ang": 1.0, "binding_energy_eV": {"r²SCAN": 531.84, "RPBE": 531.77, "PBEsol": 531.89}, "in_r²SCAN": {"bader_charge_without_and_with_the_hole_e": [-1.16, -0.73], "correction_for_the_hole's_images_already_included_eV": -0.01}}, {"line": "Ru 3d5/2", "atom": "Ru10", "which_is": "surface Ru bonded to 9 Ru, and to C of the species", "atoms_like_it_with_itself": 3, "bond_lengths_ang": {"Ru": "2.55 to 2.76", "species C": [2.08]}, "height_over_the_clean_face's_outermost_heavy_atom_ang": -1.2, "binding_energy_eV": {"r²SCAN": 279.86, "RPBE": 279.86, "PBEsol": 279.85}, "shifts": [{"from": "the substrate's own line", "eV": {"r²SCAN": -0.13, "RPBE": -0.13, "PBEsol": -0.14}, "initial-state_part_in_r²SCAN_eV": -0.2, "final-state_part_in_r²SCAN_eV": 0.07}], "in_r²SCAN": {"bader_charge_without_and_with_the_hole_e": [0.12, -0.21], "range_of_the_like_atoms'_initial-state_shifts_from_this_one_eV": [-0.06, 0.0], "correction_for_the_hole's_images_already_included_eV": 0.0}}, {"line": "Ru 3d5/2", "atom": "Ru11", "which_is": "surface Ru bonded to 9 Ru, and to F of the species", "atoms_like_it_with_itself": 1, "bond_lengths_ang": {"Ru": "2.56 to 2.73", "species F": [2.26]}, "height_over_the_clean_face's_outermost_heavy_atom_ang": -1.2, "binding_energy_eV": {"r²SCAN": 279.7, "RPBE": 279.71, "PBEsol": 279.74}, "shifts": [{"from": "the substrate's own line", "eV": {"r²SCAN": -0.29, "RPBE": -0.28, "PBEsol": -0.25}, "initial-state_part_in_r²SCAN_eV": -0.25, "final-state_part_in_r²SCAN_eV": -0.04}], "in_r²SCAN": {"bader_charge_without_and_with_the_hole_e": [0.15, -0.14], "correction_for_the_hole's_images_already_included_eV": 0.0}}], "agreement_of_the_functionals": {"shifts_whose_sign_they_agree_on": 10, "shifts_whose_sign_they_disagree_on": 0, "their_mean_span": "0.17 eV, or 6% of the shifts' mean size"}, "clean_face's_top_atoms'_binding_energies_in_r²SCAN_eV": ["O bonded to 3 Ru, 0.0 Å deep: 530.12", "Ru bonded to O and 9 Ru, 1.1 Å deep: 280.10", "Ru bonded to 9 Ru, 1.2 Å deep: 279.49", "Ru bonded to 12 Ru, 3.2 Å deep: 280.20"], "structure": {"about": "In Å, with z along the outward normal. The atoms with lines are numbered, and the rest of the species and the slab's nearest atoms follow.", "cell_ang": [[10.788, 0.0, 0.0], [-5.394, 9.343, 0.0], [0.0, 0.0, 21.0]], "atoms": ["F1 0.00 0.00 0.00", "C2 4.23 3.25 0.19", "F3 5.64 3.56 0.39", "C4 4.11 1.76 0.25", "C5 1.62 2.14 0.91", "F6 2.64 0.03 0.84", "F7 1.26 1.77 2.11", "Ru8 0.86 -1.01 -1.70", "O9 1.06 3.12 0.43", "Ru10 3.61 3.64 -1.75", "Ru11 6.24 3.57 -1.79", "C 2.66 1.29 0.26", "F 4.81 1.22 1.32", "F 3.65 3.89 1.24", "O 0.89 -2.69 -0.59", "Ru 2.25 1.24 -1.81", "Ru -0.42 1.19 -1.71", "Ru 4.93 1.22 -1.69", "Ru 0.94 3.54 -1.73", "Ru 4.91 4.38 -3.83", "Ru 7.65 4.37 -3.78", "Ru 6.28 2.00 -3.81", "Ru 4.85 5.90 -1.73", "Ru -0.44 -0.30 -3.80", "Ru 2.31 5.88 -1.71", "Ru 2.21 -0.33 -3.82", "Ru 2.22 4.38 -3.83", "Ru 3.59 2.03 -3.84", "Ru 0.88 -2.64 -3.83", "Ru 7.52 1.20 -1.71", "Ru -1.84 -1.09 -1.80", "Ru 7.71 5.87 -1.69", "Ru 3.58 -1.07 -1.78", "Ru 8.97 3.68 -1.70", "O 8.93 2.05 -0.60"]}, "run_times": ["the ground state of a slab in VASP, in PBEsol and then RPBE and then r²SCAN (78 atoms): 1,891 s on 16 vCPUs (AMD EPYC).", "a core hole of a slab in VASP, in PBEsol and then RPBE and then r²SCAN, 11 runs (78 atoms): 1,604 to 3,380 s each on 16 vCPUs (AMD EPYC, Intel Xeon)."]}